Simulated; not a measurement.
{"formula": "Sc2WO6", "space_group": "P321", "property": "piezoelectric response", "method": {"name": "r²SCAN, from the Berry phases and stresses of strained cells, the Born charges and the vibrations at Γ, at 0 K", "program": "dft", "known_error": "In our tests of r²SCAN on three crystals like wurtzite, d₃₃ was 2 to 20% from the measured one, and a soft crystal's coefficients, or those whose electrons' and atoms' parts largely cancel, can be much further off."}, "notes": ["The coefficients are the independent ones of one domain, in Voigt's notation, with x along a and y in the plane of a and b. e is for a held strain, and d for a free crystal.", "The values leave out spin–orbit coupling.", "The remaining notes are on the crystal's structure and ground state.", "In a wide-gap oxide of Ti, V, Nb, Ta, Mo or W, the gap in r²SCAN is typically 0 to 15% below the measured edge of absorption, by our tests."], "structure": {"cell": {"a": 8.737, "c": 4.773}, "sites": [["Sc", "3e", 0.3665, 0, 0], ["Sc", "3f", 0.7027, 0, 0.5], ["W", "1a", 0, 0, 0], ["W", "2d", "1/3", "2/3", 0.4995], ["O", "6g", 0.0891, 0.2094, 0.2226], ["O", "6g", 0.1245, 0.5805, 0.2746], ["O", "6g", 0.2229, 0.4568, 0.7248]], "relaxed_in": "r²SCAN", "starting_structure": "a guess, made by putting other elements into another crystal's structure, and relaxing or resizing it with learned potentials"}, "values": {"largest_longitudinal_e_C_per_m2": 0.29, "largest_longitudinal_d_pC_per_N": 1.7, "largest_shear_d_pC_per_N": 11.3, "size_of_hydrostatic_d_pC_per_N": 0.0, "largest_longitudinal_g_mV_m_per_N": 5.8, "largest_thickness_coupling_k2_percent": 0.1, "largest_shear_thickness_coupling_k2_percent": 1.8, "largest_clamped_film_e31f_C_per_m2": 1.16, "largest_harvesting_figure_GPa": 4.9, "e_C_per_m2": {"e11": 0.29, "e14": -0.88}, "d_pC_per_N": {"d11": 1.7, "d14": -11.1}, "elastic_constants_GPa": {"C11": 285, "C12": 116, "C13": 132, "C33": 223, "C44": 78.6, "C14": -1.3}}, "ground_state": {"method": "r²SCAN", "program": "dft", "energy_above_hull_meV_per_atom": 0, "magnetic_order": "none"}, "notes_on_the_results": {"notes": ["The longitudinal e is largest in size along a, at +0.29 C/m². Of that, +0.02 comes from the electrons with the atoms held, and +0.27 from the atoms' shifts, to which the vibration at 193 cm⁻¹ (50% Sc and 48% O, by kinetic energy) gives +0.17.", "A plate's most nearly longitudinal thickness vibration has a coupling k² of up to 0.1%, with the plate's normal along a. Along it, the static permittivity with the cell held is 31.1, and the stiffness against stretching is 285 GPa. A shear thickness vibration's k² is up to 1.8%, with the normal along (x, y, z) = (0.00, −0.77, 0.64). Its motion is along (x, y, z) = (1.00, 0.00, 0.00), with an e of 0.61 C/m² in size and a stiffness at zero field of 83.2 GPa. The static permittivity along that normal is 27.2.", "In a film that its substrate holds in the plane, the transverse coefficient e₃₁,f, which is the charge on its faces for a stretch in the plane, is up to 1.16 C/m² in size, with the film's normal along a. With that normal, e₃₁,f is −1.16 C/m² for a stretch along (x, y, z) = (0.00, 0.76, 0.65), against +0.61 for one across that. Of the −1.16, −0.21 comes from the electrons with the atoms held, and −0.95 from the atoms' shifts, to which the vibration at 277 cm⁻¹ (71% O, 19% Sc and 10% W, by kinetic energy) gives −0.82. The harvesting figure e₃₁,f²/ε is up to 4.9 GPa, with the normal along a, where the film's relative permittivity is 31.1.", "In size, the largest longitudinal d is 1.7 pC/N, along a. The largest voltage coefficient g of a plate with electrodes on its faces, which is d over the free crystal's permittivity, both along its normal, is 5.8 mV m/N, along a. The largest shear coefficient of any cut is 11.3 pC/N in size, with the field along (x, y, z) = (0.00, 0.99, 0.14), and the shear in the plane normal to the field. The crystal isn't polar, so an equal pressure on all sides gives no polarisation."]}, "run_times": {"this_property": ["r²SCAN DFPT Γ-point phonons, permittivity and Born charges with their ground state (27 atoms, 36 k-points, further k-points of its own for the field's response): 2.0 min on 16 vCPUs (AMD EPYC).", "r²SCAN single point with Berry-phase polarisation, 5 runs (27 atoms, 54 k-points): 1.9 to 2.8 min each on 4 vCPUs (AMD EPYC), summing to 12 min.", "Together these used 81 vCPU-minutes."]}}